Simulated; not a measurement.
{"material": "amorphous Zr₀.₆La₀.₄O₁.₈ on Ga₂AsSb", "family": "amorphous insulators on silicon, germanium and other cubic channels", "design": {"channel": "Ga2AsSb", "host": "Zr", "guest": "La", "share": 0.4, "nitrogen": 0}, "what": "one cell of amorphous Zr₀.₆La₀.₄O₁.₈", "formula": "La14Zr21O63", "method": "Quenched from the melt with the learned potential PET-MAD, which also gave the vibrations, and relaxed with its cell in r²SCAN (our DFT code). The gap with vibrations is from one snapshot, so its difference from the gap at rest is noisy. A gap is at Γ. It passes over one filled level for every 20 anions, and up to as many empty ones that are spread over fewer than ten atoms. The optical permittivity is from r²SCAN in VASP.", "check_against_measurements": {"summary": "This method failed its check, against internal photoemission from one group on 12 channels and photoemission from seven groups on silicon. Between channels, a change in the insulator's conduction edge over the channel's valence edge was 0.68 eV off (root mean square), where 0.5 was allowed and predicting no change gives 0.70. A change of insulator was 0.69 eV off for electrons, against 0.64, and 0.87 for holes, against 0.92. Without silica, both were about twice as far off as predicting no change. Against internal photoemission, the conduction edges of insulators other than silica lay 0.5 eV too low on silicon, on average, and 0.5 eV too high on germanium. Barriers for holes were 0.7 eV too high on average, and Al₂O₃'s and HfO₂'s on silicon 0.9 to 2.3 eV too high. Nine of the alloy channels weren't compared, SiGe among them. The channel's gap, which the barrier for electrons subtracts, is unchecked, as are the density, the permittivity and the bonds.", "properties": {}}, "caveats": ["By our own rule, a cell is partly crystallised if its cations' strongest Bragg peak is over half a perfect crystal's. Glassy ones have 0.15 to 0.4 of it, and some lie between.", "The hybrid's gaps of these glasses can miss those of real films by about 2 eV either way. Silica's is 9.9 eV against a measured 8.9 (Afanas'ev and Stesmans, 2000)."], "quench_ps": 13.8, "partly_crystallised": false, "density_g_cm3": 5.427, "optical_permittivity_zz": 4.219, "gap_ev": {"r2scan": 4.225, "hse06": 5.273, "dielectric_dependent_pbe0": 5.915, "dielectric_dependent_pbe0_with_vibrations": 5.495}, "cations": {"La": {"anions_around": 7.357, "median_bond_angstrom": 2.517}, "Zr": {"anions_around": 6.19, "median_bond_angstrom": 2.107}}, "largest_force_left_ev_angstrom": 0.052, "structure_from_learned_potential": {"lattice_angstrom": [[11.429, 0.0, 0.0], [0.0, 11.429, 0.0], [0.0, 0.0, 11.429]], "sites_fractional": [["O", 0.4121, 0.8743, 0.1551], ["Zr", 0.9416, 0.2746, 0.5242], ["O", 0.4552, 0.6464, 0.2848], ["O", 0.7627, 0.2884, 0.1988], ["Zr", 0.6206, 0.3012, 0.112], ["Zr", 0.0291, 0.457, 0.9727], ["O", 0.9638, 0.0353, 0.9873], ["Zr", 0.1648, 0.8027, 0.6781], ["O", 0.983, 0.6318, 0.3897], ["O", 0.4384, 0.37, 0.4276], ["La", 0.1332, 0.0419, 0.4977], ["O", 0.2581, 0.3327, 0.2975], ["O", 0.6701, 0.4075, 0.7678], ["O", 0.091, 0.9797, 0.3027], ["O", 0.4633, 0.0009, 0.9307], ["La", 0.7194, 0.1248, 0.3532], ["La", 0.2612, 0.9807, 0.8747], ["Zr", 0.3832, 0.4841, 0.2925], ["O", 0.9635, 0.8007, 0.1679], ["Zr", 0.2274, 0.2487, 0.7517], ["O", 0.5253, 0.1545, 0.4509], ["O", 0.7206, 0.7114, 0.2271], ["Zr", 0.5043, 0.0283, 0.1044], ["La", 0.3001, 0.3508, 0.0352], ["O", 0.0412, 0.8965, 0.7836], ["O", 0.6344, 0.9098, 0.2987], ["O", 0.877, 0.2104, 0.7384], ["O", 0.4647, 0.3542, 0.1874], ["O", 0.5909, 0.1712, 0.9993], ["Zr", 0.9816, 0.5664, 0.5523], ["O", 0.6908, 0.981, 0.5277], ["O", 0.8276, 0.0474, 0.1999], ["La", 0.5331, 0.3354, 0.6112], ["O", 0.3091, 0.3765, 0.6407], ["O", 0.9084, 0.3122, 0.9482], ["O", 0.9673, 0.269, 0.3542], ["O", 0.5629, 0.1524, 0.2228], ["O", 0.2644, 0.5304, 0.4155], ["O", 0.7083, 0.6968, 0.5664], ["Zr", 0.5472, 0.7046, 0.647], ["Zr", 0.4869, 0.1712, 0.8483], ["La", 0.3036, 0.694, 0.0486], ["La", 0.6517, 0.8606, 0.8812], ["O", 0.6035, 0.1521, 0.7118], ["O", 0.1085, 0.8208, 0.5018], ["O", 0.5256, 0.8631, 0.7163], ["Zr", 0.5538, 0.764, 0.1936], ["O", 0.1942, 0.7683, 0.2582], ["Zr", 0.9582, 0.0565, 0.822], ["Zr", 0.7612, 0.1, 0.6426], ["O", 0.9277, 0.094, 0.5456], ["O", 0.5475, 0.6851, 0.0421], ["O", 0.3749, 0.1516, 0.7038], ["O", 0.6274, 0.6667, 0.8135], ["O", 0.1192, 0.2459, 0.5927], ["O", 0.8583, 0.8599, 0.3659], ["O", 0.4826, 0.5388, 0.6913], ["Zr", 0.411, 0.2089, 0.3251], ["La", 0.2735, 0.5536, 0.7554], ["O", 0.0831, 0.6316, 0.6718], ["O", 0.6413, 0.4466, 0.0114], ["O", 0.8929, 0.5292, 0.876], ["La", 0.0228, 0.7926, 0.9696], ["O", 0.6377, 0.9144, 0.0821], ["O", 0.171, 0.3863, 0.8553], ["O", 0.2897, 0.1753, 0.4543], ["O", 0.1046, 0.3418, 0.0945], ["La", 0.3191, 0.7402, 0.4278], ["Zr", 0.8346, 0.3804, 0.794], ["O", 0.3196, 0.9447, 0.3895], ["O", 0.238, 0.7694, 0.8434], ["O", 0.1934, 0.8982, 0.0511], ["O", 0.125, 0.6082, 0.9741], ["O", 0.8143, 0.7903, 0.9996], ["Zr", 0.5495, 0.5146, 0.8678], ["O", 0.3209, 0.711, 0.6274], ["Zr", 0.2363, 0.3479, 0.4833], ["O", 0.2528, 0.9516, 0.6499], ["Zr", 0.2454, 0.9471, 0.2222], ["O", 0.3819, 0.5407, 0.9289], ["O", 0.2716, 0.5231, 0.1606], ["O", 0.3446, 0.1004, 0.1826], ["O", 0.8907, 0.4333, 0.6261], ["O", 0.31, 0.1854, 0.9162], ["Zr", 0.8008, 0.8783, 0.1774], ["La", 0.7756, 0.5973, 0.0618], ["Zr", 0.0275, 0.8025, 0.3336], ["La", 0.4513, 0.998, 0.565], ["O", 0.9477, 0.515, 0.1219], ["La", 0.0814, 0.4687, 0.2679], ["O", 0.5178, 0.7957, 0.4867], ["O", 0.069, 0.4336, 0.4855], ["O", 0.7971, 0.9864, 0.7755], ["O", 0.754, 0.2484, 0.5285], ["La", 0.9423, 0.1979, 0.1247], ["O", 0.4666, 0.3428, 0.8451], ["Zr", 0.7008, 0.8268, 0.4458], ["O", 0.1212, 0.1181, 0.7925]]}, "structure_after_r2scan": {"lattice_angstrom": [[11.54, 0.053, 0.233], [0.053, 11.493, -0.075], [0.233, -0.075, 11.237]], "sites_fractional": [["O", 0.4109, 0.8604, 0.1667], ["Zr", 0.9247, 0.2663, 0.5293], ["O", 0.4695, 0.643, 0.3064], ["O", 0.7533, 0.2837, 0.1737], ["Zr", 0.6189, 0.2887, 0.0766], ["Zr", 0.0287, 0.4548, 0.9725], ["O", 0.0089, 0.0619, 0.9773], ["Zr", 0.1674, 0.8087, 0.6853], ["O", 0.9758, 0.6574, 0.4062], ["O", 0.4634, 0.3668, 0.409], ["La", 0.1409, 0.0507, 0.5196], ["O", 0.2789, 0.3362, 0.283], ["O", 0.658, 0.3936, 0.7439], ["O", 0.0954, 0.9893, 0.3168], ["O", 0.4312, 0.0044, 0.9397], ["La", 0.7174, 0.1236, 0.3425], ["La", 0.2253, 0.0013, 0.8966], ["Zr", 0.4023, 0.4837, 0.2888], ["O", 0.9651, 0.8031, 0.1786], ["Zr", 0.2213, 0.2607, 0.739], ["O", 0.519, 0.1472, 0.4492], ["O", 0.7196, 0.7159, 0.2506], ["Zr", 0.5056, 0.0188, 0.1039], ["La", 0.3034, 0.363, 0.0377], ["O", 0.0451, 0.9019, 0.7895], ["O", 0.6334, 0.918, 0.2922], ["O", 0.8512, 0.2134, 0.755], ["O", 0.481, 0.3677, 0.1629], ["O", 0.6006, 0.1348, 0.9867], ["Zr", 0.9799, 0.5606, 0.5516], ["O", 0.6879, 0.9755, 0.5286], ["O", 0.8265, 0.0443, 0.1747], ["La", 0.535, 0.3144, 0.5924], ["O", 0.2907, 0.3854, 0.6216], ["O", 0.9208, 0.3144, 0.9483], ["O", 0.9231, 0.2298, 0.3608], ["O", 0.5581, 0.1534, 0.2108], ["O", 0.2688, 0.5301, 0.4108], ["O", 0.7073, 0.6976, 0.5637], ["Zr", 0.5455, 0.6998, 0.645], ["Zr", 0.4739, 0.1607, 0.855], ["La", 0.3152, 0.7002, 0.0358], ["La", 0.6704, 0.8493, 0.8727], ["O", 0.591, 0.1234, 0.7173], ["O", 0.1082, 0.8391, 0.5159], ["O", 0.5344, 0.8544, 0.7232], ["Zr", 0.5555, 0.7586, 0.2002], ["O", 0.1824, 0.7642, 0.2746], ["Zr", 0.9581, 0.0706, 0.816], ["Zr", 0.7532, 0.0868, 0.6492], ["O", 0.9313, 0.0908, 0.578], ["O", 0.5586, 0.6562, 0.0599], ["O", 0.3845, 0.1889, 0.6945], ["O", 0.6274, 0.6559, 0.8121], ["O", 0.103, 0.2636, 0.5805], ["O", 0.8517, 0.8852, 0.3665], ["O", 0.4835, 0.5303, 0.687], ["Zr", 0.4116, 0.2088, 0.3217], ["La", 0.2773, 0.5563, 0.7422], ["O", 0.0925, 0.6304, 0.6552], ["O", 0.688, 0.4276, 0.9674], ["O", 0.8978, 0.5323, 0.8796], ["La", 0.027, 0.7842, 0.9769], ["O", 0.6293, 0.8934, 0.0735], ["O", 0.1695, 0.3971, 0.8496], ["O", 0.2816, 0.1861, 0.4487], ["O", 0.1064, 0.3582, 0.1028], ["La", 0.3195, 0.7392, 0.4282], ["Zr", 0.8183, 0.3834, 0.8102], ["O", 0.3189, 0.944, 0.3997], ["O", 0.2221, 0.7557, 0.8508], ["O", 0.196, 0.889, 0.0647], ["O", 0.1226, 0.6067, 0.0171], ["O", 0.821, 0.7834, 0.0049], ["Zr", 0.5541, 0.5022, 0.8568], ["O", 0.3324, 0.7185, 0.63], ["Zr", 0.2168, 0.3578, 0.4635], ["O", 0.2629, 0.9538, 0.6706], ["Zr", 0.248, 0.945, 0.2331], ["O", 0.3846, 0.5367, 0.9157], ["O", 0.295, 0.5397, 0.1596], ["O", 0.3439, 0.0911, 0.1843], ["O", 0.89, 0.4279, 0.6341], ["O", 0.2924, 0.196, 0.9027], ["Zr", 0.7995, 0.8777, 0.1752], ["La", 0.7715, 0.5875, 0.0691], ["Zr", 0.0193, 0.8264, 0.3509], ["La", 0.4583, 0.9901, 0.5731], ["O", 0.936, 0.5118, 0.1299], ["La", 0.0962, 0.5441, 0.2435], ["O", 0.5206, 0.7978, 0.4864], ["O", 0.0514, 0.4368, 0.445], ["O", 0.8053, 0.9813, 0.7845], ["O", 0.7418, 0.231, 0.5357], ["La", 0.9467, 0.2124, 0.1354], ["O", 0.4902, 0.3237, 0.9169], ["Zr", 0.6991, 0.8202, 0.4378], ["O", 0.1165, 0.1239, 0.7563]]}, "run_times": ["r²SCAN and HSE06 on the channel's crystal in our DFT code (8 atoms): 91 s on 16 vCPUs (AMD EPYC).", "melt, quench and vibrations of the glass with PET-MAD, 6 runs (98 atoms): 708 to 824 s each on 4 vCPUs (Intel Xeon).", "r²SCAN relaxation of the glass in our DFT code, 6 runs (98 atoms): 171 to 575 s each on 16 vCPUs (AMD EPYC, Intel Xeon).", "levels of the glass in our DFT code, once with HSE06 and twice with dielectric-dependent PBE0, 6 runs (98 atoms): 228 to 655 s each on 16 vCPUs (AMD EPYC, Intel Xeon).", "melt and quench of the insulator on the channel with PET-MAD, 10 runs (240 atoms): 626 to 1,362 s each on 16 vCPUs (AMD EPYC, Intel Xeon).", "r²SCAN relaxation of the stack in our DFT code, 10 runs (240 atoms): 309 to 673 s each on 16 vCPUs (AMD EPYC, Intel Xeon)."]}